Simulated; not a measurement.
{"formula": "Bi2MgS4", "space_group": "R-3m", "property": "electric field gradients and quadrupole couplings", "method": {"name": "r²SCAN+rVV10", "program": "dft", "known_error": "In our tests on 74 crystals, 83 quadrupole couplings of various elements lay typically 10% from the measured ones, and within 25% four times in five, though small ones can be far off."}, "notes": ["The gradients are for atoms at rest. Vzz is the tensor's principal value of largest size. A coupling is the size of eQVzz/h, for the isotope's tabulated quadrupole moment Q (Stone, IAEA, INDC(NDS)-0833, 2021, and for Bi arXiv:2503.19488). A site's number counts its element's sites in the structure's order. The gradients are calculated with harder PAW data than usual, which can change the gradients at elements other than Bi by about a tenth.", "Spin–orbit coupling is left out, which can move the gradients at and beside Bi. In our tests it moved some heavy elements' by next to nothing, and Bi's in Bi₂Se₃ by over half.", "The remaining notes are on the crystal's structure and ground state.", "Without spin–orbit coupling, the gap in r²SCAN+rVV10 of a compound of Pb, Bi or Po can be far wider than the real one, as it is in PbTe and Bi₂Te₃.", "With spin–orbit coupling a gap in r²SCAN+rVV10 is usually too narrow, so it needn't be nearer the real one than the gap without."], "caution": "The crystal's structure or ground state is in some doubt; see the notes after the results.", "values": {"sites": {"Mg": {"Vzz_1e21_V_per_m2": 0.32, "asymmetry": 0.0, "isotope": "25Mg", "quadrupole_coupling_size_MHz": 1.55, "highest_NQR_line_MHz": 0.466}, "Bi": {"Vzz_1e21_V_per_m2": 2.07, "asymmetry": 0.0, "Vzz_axis": "along c", "isotope": "209Bi", "quadrupole_coupling_size_MHz": 21.1, "highest_NQR_line_MHz": 3.52}, "S1": {"Vzz_1e21_V_per_m2": -1.97, "asymmetry": 0.0, "isotope": "33S", "quadrupole_coupling_size_MHz": 3.31, "highest_NQR_line_MHz": 1.65}, "S2": {"Vzz_1e21_V_per_m2": 1.9, "asymmetry": 0.0, "isotope": "33S", "quadrupole_coupling_size_MHz": 3.19, "highest_NQR_line_MHz": 1.59}}}, "structure": {"cell": {"a": 3.925, "c": 37.413}, "sites": [["Mg", "3a", 0, 0, 0], ["Bi", "6c", 0, 0, 0.4225], ["S", "6c", 0, 0, 0.1285], ["S", "6c", 0, 0, 0.2963]], "relaxed_in": "r²SCAN+rVV10", "starting_structure": "a guess, made by putting other elements into a structure that a learned potential had relaxed, and scaling its cell"}, "ground_state": {"method": "r²SCAN+rVV10", "program": "dft", "energy_above_hull_meV_per_atom": 48, "magnetic_order": "none"}, "notes_on_the_results": {"notes": ["By Löwdin's projections, Bi's p orbital along the axis of Vzz holds 0.73 electrons, and the two across it 0.73 each on average. These counts move charge from anions to cations, so they compare only between sites with like neighbours, and to about 0.03 electron. In our tests an imbalance of under 0.2 electron followed the gradient poorly.", "The remaining notes are on the crystal's structure and ground state.", "Another structure of this formula, one from OQMD in space group C2/m, lies 48 meV per atom below the crystal."]}, "run_times": {"this_property": ["r²SCAN+rVV10 single point with electric field gradients (7 atoms, 256 k-points, 800 eV cutoff): 19 s on 4 vCPUs (Intel Xeon).", "r²SCAN+rVV10 single point (7 atoms, 256 k-points): 25 s on 4 vCPUs (Intel Xeon).", "Together these used 2.9 vCPU-minutes."]}}